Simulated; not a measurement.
{"formula": "AgCuSe", "space_group": "Cmcm", "property": "phonon spectrum", "method": {"name": "harmonic phonons by finite displacements in r²SCAN", "program": "The DFT code for the forces and phonopy 4.13 for the interpolation, with our own scripts for the force constants and sums", "known_error": "In our tests of r²SCAN on insulators without moments, the highest optical frequency at Γ, without any longitudinal shift, was typically 1.3% from the measured one (91 crystals) and the entropy at 298 K 1.2% (62), with nine in ten within about 6 and 4%, but one soft polar mode was 30% too low."}, "notes": ["The force constants are from frozen waves at 6 distinct wavevectors, on a superlattice that is at least 8 Å across. The softest waves were calculated again with more k-points.", "On a superlattice under 10 Å across the displacements may be off by 5% or more, since it has few of the long waves on which they rest.", "The sums over the modes are given whether or not the crystal survives to each temperature, and leave out anharmonicity and thermal expansion.", "An instability between the calculated wavevectors could be missed, as could a weak one to a uniform strain.", "The Debye temperature is that of a Debye spectrum with the same mean frequency, and can lie far from the usual one, which rests on the sound waves.", "The dispersion's lines are in the reciprocal axes of the conventional cell, and run from Γ up to the wave that doubles the primitive cell. A point with * is interpolated, which is least sure for the lowest branches, and can make a real mode imaginary. On a superlattice under 10 Å across, a low mode with * can be off by half or more, as one was in our test of HfVGe. Without the LO–TO splitting, its longitudinal modes may be too low at ζ = 0, and any interpolated point is less sure.", "Wavevectors q are in the reciprocal axes of the conventional cell. After ≡ comes the shortest equivalent one.", "The remaining notes are on the crystal's structure and ground state.", "r²SCAN puts Cu's and Ag's filled d levels too high, so such a compound's gap is typically 0.6 to 1.1 eV too narrow, and can close."], "caution": "Some of these results are doubtful; see the notes after them.", "structure": {"cell": {"a": 4.073, "b": 7.248, "c": 8.142}, "sites": [["Ag", "4a", 0, 0, 0], ["Cu", "4c", 0, 0.455, 0.25], ["Se", "4c", 0, 0.7855, 0.25]], "relaxed_in": "r²SCAN", "starting_structure": "a calculated one from the Open Quantum Materials Database"}, "values": {"has_imaginary_modes": false, "highest_frequency_cm-1": 249, "optical_frequencies_at_gamma_cm-1": [26, 37, 38, 45, 53, 69, 69, 85, 148, 159, 198, 201, 201, 211, 218], "frequencies_at_zone_boundary_cm-1": {"q = (1, 0, 0) ≡ (0, 1, 0)": [17, 31, 38, 39, 42, 45, 50, 73, 83, 115, 135, 147, 155, 210, 213, 217, 218, 240], "q = (0, 0, 1/2)": [19, 19, 23, 23, 43, 43, 44, 44, 71, 71, 106, 106, 186, 186, 201, 201, 218, 218], "q = (1/2, 1/2, 0)": [21, 24, 27, 37, 46, 55, 60, 74, 77, 138, 142, 144, 147, 200, 202, 207, 229, 244], "q = (1/2, 1/2, 1/2)": [24, 24, 33, 33, 50, 50, 75, 75, 89, 89, 145, 145, 184, 184, 201, 201, 239, 239], "q = (1, 0, 1/2) ≡ (0, 1, 1/2)": [34, 34, 37, 37, 41, 41, 71, 71, 80, 80, 147, 147, 183, 183, 216, 216, 231, 231]}, "dispersion_cm-1": {"(ζ, 0, 0)": {"ζ = 0": [0, 0, 0, 26, 37, 38, 45, 53, 69, 69, 85, 148, 159, 198, 201, 201, 211, 218], "ζ = 1/4*": [22, 25, 27, 33, 35, 48, 64, 71, 82, 89, 94, 146, 153, 199, 200, 209, 214, 231], "ζ = 1/2*": [22, 30, 36, 37, 42, 61, 73, 74, 79, 136, 140, 142, 145, 196, 198, 207, 231, 246], "ζ = 3/4*": [18, 36, 37, 45, 45, 70, 72, 74, 81, 122, 135, 151, 155, 194, 201, 208, 234, 248], "ζ = 1": [17, 31, 38, 39, 42, 45, 50, 73, 83, 115, 135, 147, 155, 210, 213, 217, 218, 240]}, "(0, ζ, 0)": {"ζ = 0": [0, 0, 0, 26, 37, 38, 45, 53, 69, 69, 85, 148, 159, 198, 201, 201, 211, 218], "ζ = 1/4*": [13, 14, 26, 35, 37, 39, 44, 61, 70, 85, 86, 149, 156, 201, 202, 204, 211, 221], "ζ = 1/2*": [23, 23, 29, 37, 40, 42, 46, 72, 83, 89, 116, 148, 151, 206, 207, 210, 210, 228], "ζ = 3/4*": [20, 29, 37, 40, 40, 41, 49, 73, 82, 109, 138, 139, 154, 210, 211, 214, 215, 236], "ζ = 1": [17, 31, 38, 39, 42, 45, 50, 73, 83, 115, 135, 147, 155, 210, 213, 217, 218, 240]}, "(0, 0, ζ)": {"ζ = 0": [0, 0, 0, 26, 37, 38, 45, 53, 69, 69, 85, 148, 159, 198, 201, 201, 211, 218], "ζ = 1/8*": [5, 6, 13, 26, 34, 40, 45, 53, 69, 70, 86, 141, 165, 197, 201, 201, 212, 218], "ζ = 1/4*": [11, 12, 22, 29, 31, 42, 45, 51, 70, 71, 90, 130, 173, 194, 201, 201, 214, 219], "ζ = 3/8*": [15, 18, 22, 27, 37, 43, 44, 48, 70, 71, 97, 118, 180, 190, 201, 201, 216, 218], "ζ = 1/2": [19, 19, 23, 23, 43, 43, 44, 44, 71, 71, 106, 106, 186, 186, 201, 201, 218, 218]}}, "density_of_states": {"bin_width_cm-1": 20, "percent_of_modes": [1, 21, 12, 13, 6, 3, 5, 7, 3, 6, 12, 7, 2]}, "mean_frequency_cm-1": 113, "mean_frequency_by_element_cm-1": {"Ag": 71, "Cu": 116, "Se": 152}, "debye_temperature_of_the_mean_frequency_K": 217, "widest_gap_cm-1": 0, "zero_point_energy_meV_per_atom": 21.0, "vibrational_free_energy_meV_per_atom": {"50 K": 19, "100 K": 10, "200 K": -22, "298 K": -66, "600 K": -242, "1000 K": -537}, "vibrational_entropy_J_per_K_mol_atoms": {"50 K": 11.4, "100 K": 22.6, "200 K": 37.6, "298 K": 47.0, "600 K": 64.2, "1000 K": 76.8}, "isochoric_heat_capacity_J_per_K_mol_atoms": {"50 K": 13.0, "100 K": 19.4, "200 K": 23.2, "298 K": 24.1, "600 K": 24.7, "1000 K": 24.9}, "isochoric_specific_heat_at_298_K_J_per_g_K": 0.289, "mean_on_site_force_constant_N_per_m": {"Ag": 59, "Cu": 64, "Se": 131}, "rms_displacement_along_one_axis_at_298_K_Å": {"Ag": 0.223, "Cu": 0.161, "Se": 0.139}, "rms_displacement_along_one_axis_at_0_K_Å": {"Ag": 0.061, "Cu": 0.057, "Se": 0.047}, "rms_displacement_by_axis_at_298_K_Å": {"Ag": {"a": 0.239, "b": 0.261, "c": 0.157}, "Cu": {"a": 0.146, "b": 0.162, "c": 0.174}, "Se": {"a": 0.142, "b": 0.132, "c": 0.142}}}, "ground_state": {"method": "r²SCAN", "program": "dft", "energy_above_hull_meV_per_atom": 42, "magnetic_order": "none"}, "notes_on_the_results": {"notes": ["With so small a gap the electrons are smeared by 0.15 eV, as a metal's are, which can put some of them across it.", "The band gap in r²SCAN is too small for Born charges, so the LO–TO splitting is left out near Γ, and the top of each band of modes may be too low. So may the highest frequency, and any gap between the bands may be too wide or not be real.", "The zone's boundary is listed only where a wave doubles the cell. The softest mode there has 88% of its kinetic energy on Ag. Ag moves furthest.", "The spectrum has no gap wider than 6 cm⁻¹.", "The remaining notes are on the crystal's structure and ground state.", "Another structure of this formula, one from Alexandria in space group C2/m, lies 34 meV per atom below the crystal."]}, "run_times": {"this_property": ["r²SCAN single point (6 atoms, 768 k-points): 29 s on 4 vCPUs (Intel Xeon).", "r²SCAN single point, 50 runs: from 37 s (6 atoms, 768 k-points) to 5.3 min (12 atoms, 864 k-points) on 16 vCPUs (Intel Xeon), summing to 95 min.", "phonopy, phonon spectrum and thermal properties from given force constants (6 atoms): 2 s on 4 vCPUs (AMD EPYC).", "phonopy, phonon density of states from given force constants (6 atoms): 2 s on 4 vCPUs (AMD EPYC).", "phonopy, phonon dispersion from given force constants (6 atoms): 2 s on 4 vCPUs (AMD EPYC).", "Together these used 25 vCPU-hours."]}}